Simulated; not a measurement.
{"formula": "SrFe2As2", "space_group": "I4/mmm", "property": "the optical frequencies, with the atoms that move in each", "method": {"name": "lattice dynamics at Γ, starting from the crystal as relaxed in r²SCAN", "program": "our DFT code", "run_in": "r²SCAN", "as_run": ["Our DFT code calculated the vibrations at Γ from displacements in r²SCAN, for the relaxed crystal, in its magnetic order and averaged over that order's domains."], "in_general": "The harmonic frequencies at the zone centre of the primitive cell are calculated in the ground state's own method and magnetic order, for a metal or an insulator. They leave out the longitudinal shift, anharmonicity and the rest of the zone, so they can't show that a crystal is stable. Against 15 or more crystals' measurements, r²SCAN's and HSE06's highest frequency was typically 2 or 3% off, more if soft. Our DFT code gives the force constants, or VASP the forces on displaced atoms, from which our own scripts take them. The scripts impose the crystal's symmetry and the acoustic sum rule, and find the modes."}, "notes": ["Our DFT code calculated the vibrations at Γ from displacements in r²SCAN, for the relaxed crystal, in its magnetic order and averaged over that order's domains."], "structure": {"cell": {"a": 3.973, "c": 12.663}, "sites": [["Sr", "2a", 0, 0, 0], ["Fe", "4d", 0, 0.5, 0.25], ["As", "4e", 0, 0, 0.3611]], "relaxed_in": "r²SCAN", "starting_structure": "a measured one from the Crystallography Open Database"}, "values": {"lowest_optical_vibration_at_Γ_in_cm⁻¹": 95, "highest_vibration_at_Γ_without_the_longitudinal_shift_in_cm⁻¹": 256}, "notes_on_the_results": {"notes": ["Optical vibrations at Γ in cm⁻¹, each with the element that has the largest share of its kinetic energy: 95 (×2, 75% Sr), 102 (74% Sr), 111 (×2, 67% As), 192 (100% As), 203 (100% Fe), 235 (×2, 54% Fe), 252 (61% Fe), 256 (×2, 67% Fe).", "Each element's frequency in cm⁻¹, if one of its atoms moved in every primitive cell, all in step, with the other atoms held, as a root mean square over sites and directions: Sr 86, Fe 200 and As 171. That leaves out the forces between an atom and its own copies, the nearest 4.0 Å away, so an atom that moved alone could be far faster. The root mean square of all the frequencies at Γ, with the three acoustic ones as zero, is 171 cm⁻¹."]}, "run_times": {"this_calculation": ["Our DFT code, r²SCAN finite-difference Γ-point phonons with their ground state (10 atoms, 504 k-points, spin-polarised): 12 min on 16 vCPUs (Intel Xeon)."]}}